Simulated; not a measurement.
{"formula": "GaUI6", "space_group": "C2/m", "property": "band gap", "method": {"name": "HSE06, without phonons or spin–orbit coupling", "program": "dft", "known_error": "We have no test on such magnets, and in our tests on four magnetic dioxides of actinides HSE06 missed the measured gap by 0.3 eV on average."}, "notes": ["Whether the gap is direct is judged in the zone of the magnetic cell, which is twice as large as the crystal's primitive cell and folds its bands.", "HSE06 with spin–orbit coupling isn't set up here for magnets.", "Spin–orbit coupling, which is left out, splits a partly filled f shell, and may change this gap markedly.", "The remaining notes are on the crystal's structure and ground state.", "A partly filled 5f shell has several states in r²SCAN, and a calculation can end in one that is up to 0.1 eV per atom above the lowest, with another gap and another ranking of the magnetic orders.", "The ground state's moments on uranium are the spins alone, without the orbital moments that spin–orbit coupling brings. The real moments on uranium, and their order, may be quite different, or they may vanish.", "r²SCAN puts the filled 5f levels of uranium too high and the empty ones too low, so the real gap may be much wider than r²SCAN's, as it was by 1.5 to 2 eV in our tests of three dioxides.", "r²SCAN+rVV10 can choose the wrong magnetic order, or give one to a crystal that really has none."], "structure": {"cell": {"a": 7.44, "b": 12.468, "c": 7.414, "beta": 107.44}, "sites": [["Ga", "2a", 0, 0, 0], ["U", "2d", 0, 0.5, 0.5], ["I", "4i", 0.2507, 0, 0.7417], ["I", "8j", 0.2449, 0.3381, 0.7513]], "relaxed_in": "r²SCAN+rVV10", "starting_structure": "a calculated one from the Alexandria database"}, "values": {"band_gap_eV": 0.08, "gap_type": "indirect, but nearly direct", "least_direct_gap_eV": 0.11, "band_gap_with_spin_orbit_eV": null}, "ground_state": {"method": "r²SCAN+rVV10", "program": "dft", "energy_above_hull_meV_per_atom": 132, "band_gap_eV": 0.26, "band_gap_with_spin_orbit_eV": 0.34, "magnetic_order": "antiferromagnetic"}, "run_times": {"this_property": ["HSE06 single point with band energies, 11 runs (16 atoms, 12 k-points, spin-polarised): from 64 min (bands at 15 k-points) to 99 min (bands at 9 k-points) on 32 vCPUs (Intel Xeon), summing to 13 h.", "PBEsol+U single point, 2 runs (16 atoms, 4 k-points, spin-polarised): 51 s to 10 min each on 4 vCPUs (Intel Xeon).", "PBEsol+U search for the lowest filling of the orbitals (16 atoms, 4 k-points, spin-polarised, light settings): 11 min on 4 vCPUs (Intel Xeon).", "Together these used 427 vCPU-hours."]}}